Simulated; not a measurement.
{"formula": "VO(SO4)·3H2O", "space_group": "P2_1/c", "property": "refractive index and optical absorption", "method": {"name": "r²SCAN+U+rVV10 by independent particles, moved to HSE06's gap, without excitons, local fields, phonons or spin–orbit coupling", "program": "dft", "known_error": "We have no test on magnets, and in our tests on 54 other crystals with direct gaps over 1.2 eV, it missed the refractive index measured below the gap by 3% on average."}, "notes": ["In a magnet one shift for all transitions is crude, and those within an ion's own shell, which colour many such crystals, are missing.", "The onsets share the error of HSE06's gap. In our tests on seven magnetic oxides of Ti or V, HSE06's gap was 0.9 to 2.2 eV wider than the measured one.", "Coordinates of k are in the reciprocal axes of the conventional cell.", "The remaining notes are on the crystal's structure and ground state.", "r²SCAN+U+rVV10 can choose the wrong magnetic order, or give one to a crystal that really has none.", "A U can give moments to a compound with one d electron that really has none, as it does the metal SrVO₃, and VO₂, whose ions really pair."], "caution": "Some of these results are doubtful; see the notes after them.", "values": {"refractive_index_at_long_wavelengths": 1.62, "electronic_permittivity": 2.63, "refractive_index_at_589_nm": 1.64, "refractive_index_at_589_nm_by_polarisation": {"perpendicular to the bc plane": 1.59, "along b": 1.63, "along c": 1.69}, "birefringence_at_long_wavelengths": 0.098, "birefringence_at_589_nm": 0.105, "abbe_number": 55, "onset_of_direct_absorption_at_1_per_μm_eV": 4.68, "onset_above_band_gap_eV": 0.15, "onset_of_direct_absorption_at_10_per_μm_eV": 6.85, "direct_absorption_at_589_nm_per_μm": 0, "efficiency_of_an_ideal_solar_cell_0.5_μm_thick_by_direct_absorption_percent": 0.0}, "structure": {"cell": {"a": 7.283, "b": 7.296, "c": 12.02, "beta": 108.91}, "sites": [["V", "4e", 0.1937, 0.2217, 0.1257], ["H", "4e", 0.0272, 0.0134, 0.3774], ["H", "4e", 0.1489, 0.5237, 0.2431], ["H", "4e", 0.3135, 0.5156, 0.0209], ["H", "4e", 0.3279, 0.1544, 0.4449], ["H", "4e", 0.4325, 0.7583, 0.3239], ["H", "4e", 0.4831, 0.7136, 0.7074], ["S", "4e", 0.261, 0.6403, 0.488], ["O", "4e", 0.0688, 0.6955, 0.4961], ["O", "4e", 0.1035, 0.0335, 0.6649], ["O", "4e", 0.1783, 0.0942, 0.2287], ["O", "4e", 0.2449, 0.096, 0.4836], ["O", "4e", 0.2612, 0.6492, 0.3664], ["O", "4e", 0.3058, 0.049, 0.0339], ["O", "4e", 0.4088, 0.7334, 0.0634], ["O", "4e", 0.4699, 0.1877, 0.7073]], "relaxed_in": "r²SCAN+U+rVV10 (U = 1 eV on V)", "starting_structure": "a measured one from the Crystallography Open Database"}, "ground_state": {"method": "r²SCAN+U+rVV10", "program": "dft", "energy_above_hull_meV_per_atom": 2, "magnetic_order": "ferromagnetic", "kind_of_order_is_decided_in_this_method": false}, "notes_on_the_results": {"notes": ["Every transition is moved up by 1.70 eV, which makes the least direct gap 4.54 eV, as in HSE06. That is also its band gap.", "The transition across r²SCAN+U+rVV10's least direct gap, at the zone-boundary point k = (0.5, 0.5, 0), is forbidden or nearly so: its Kane energy 2|p|²/m is under 0.01 eV. The first transition at that point whose mean Kane energy is 1 eV or more lies 2.49 eV higher.", "Some polarisation reaches 1 per μm at 4.63 eV, but from 4.89 to 6.16 eV none does, and only at 6.24 eV do they all. The first polarisation lies at 36° from c and the last along b, 90° apart. In between, the strongest absorption falls back to 0.00 per μm, at 5.09 eV.", "Up to 12 eV, the mean ε₂, smoothed by 0.1 eV, has 6 peaks, of which the lowest in energy and the most prominent are 0.41 at 6.4 eV, 1.8 at 7.2 eV, 2.7 at 7.8 eV and 2.1 at 9.2 eV.", "A weaker band lies below the main absorption, and the onset at 1 per μm may be either's.", "The remaining notes are on the crystal's structure and ground state.", "The magnetic order is undecided, since the lowest states are too close to rank with confidence."]}, "run_times": {"this_property": ["HSE06 single point with band energies (64 atoms, 12 k-points, bands at 6 k-points, spin-polarised): 83 s on 16 vCPUs (AMD EPYC).", "r²SCAN+U+rVV10 single point with independent-particle optics (64 atoms, 75 k-points, 318 bands, k·p interpolation between the k-points, spin-polarised): 5.3 min on 16 vCPUs (Intel Xeon).", "r²SCAN+U+rVV10 single point with independent-particle optics (64 atoms, 75 k-points, 1 k-point for the optics, 108 empty bands, spin-polarised): 2.9 min on 16 vCPUs (Intel Xeon).", "Together these used 2.5 vCPU-hours."]}}